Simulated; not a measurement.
{"formula": "Sc5CS4", "space_group": "I4/m", "property": "Bader charges", "method": {"name": "r²SCAN, with Bader's analysis of the density", "program": "our DFT code", "known_error": "In our tests on over 100 crystals, our DFT code's and VASP's mean charges of an element differed by 0.01 e in the median, and by about 0.3 e at most, in perchlorates, where our DFT code's match a calculation with all the electrons."}, "notes": ["A Bader charge is not an oxidation state: in a salt it's usually smaller, and in an alloy it also counts how the atoms share the space.", "Our own script averages the atoms' charges, and gives any maximum of the density on a bond between two like atoms of a non-metal or metalloid to those atoms.", "Electrons between the atoms, as in an electride, count as an atom's unless the density has a maximum there."], "structure": {"cell": {"a": 8.11, "c": 5.118}, "sites": [["Sc", "2a", 0, 0, 0], ["Sc", "8h", 0.2343, 0.41, 0], ["C", "2b", 0, 0, 0.5], ["S", "8h", 0.0947, 0.697, 0]], "relaxed_in": "r²SCAN", "starting_structure": "a calculated one from the Open Quantum Materials Database"}, "values": {"mean_charges_e": {"Sc": 1.68, "C": -2.27, "S": -1.53}, "mean_basin_volumes_Å3": {"Sc": 10.4, "C": 19.3, "S": 24.2}}, "ground_state": {"method": "r²SCAN", "program": "our DFT code", "energy_above_hull_meV_per_atom": 23, "magnetic_order": "none"}, "run_times": {"this_property": ["Our DFT code, r²SCAN single point with Bader charges (10 atoms, 648 k-points): 26 s on 4 vCPUs (AMD EPYC)."]}}